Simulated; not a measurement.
{"material": "amorphous SiO₂/largely crystalline HfO₂ with an oxide layer of 75% Ag and 25% Mg", "family": "dipole layers between amorphous silica and largely crystalline hafnia", "design": {"dopant": "Mg", "codopant": "Ag", "share": 75}, "added_cations_1e14_per_cm2": {"Ag": 5.44, "Mg": 1.81}, "method": "Learned potentials made this structure. NEP89 quenched the two films, and PET-MAD relaxed them, and then, with every mass set to 25 u, melted the middle of the stack at 5000 K, held it at 3200 K for 4.5 ps, cooled it to 1400 K in 9 ps and then to 100 K, and relaxed it. r²SCAN at 500 eV (PAW, Γ point, dipole correction) then relaxed it for up to 12 steps, towards 0.12 eV/Å. Atoms tagged 0 stayed where the potentials put them, and those tagged 2 moved as one body. The undoped stacks' and crystalline oxides' values were calculated beforehand in the DFT code, with the same PAW files. A threshold shift is the vacuum step of a blank, which is the same stack with a layer of HfO₂, less this stack's.", "check_against_measurements": "This method missed its check: for six elements, differences between mean shifts were 0.32 V off, where 0.25 was allowed and predicting no change gives 0.44. That supports a large change's direction, and not its size. The other quantities are unchecked. No measured shift was compared for Ag.", "limits": "There is no silicon channel, gate metal or fixed charge, and the layer was put at the interface by hand. The potentials have no explicit long-range electrostatics. PET-MAD's energies favour large dipoles more than r²SCAN's do, so it probably exaggerates differences between layers. The slab's free faces can set its gap. The melt's height is fixed by an assumed volume for each oxide, which the added thickness mostly repeats.", "note": "This is one small glass. Its step scatters from glass to glass by 0.6 to 1.2 V, depending on the layer, so only the mean of many is a prediction. A state's shares are as the DFT code divides it among the atoms, and another division would give other shares.", "zero_of_the_shifts": "The blank only adds HfO₂ to HfO₂, which should shift nothing, yet its vacuum step lies 0.26 ± 0.05 V from that of the stack with no layer, for an unknown cause. So the zero of these shifts is unsure by about that much, and those from the blank were mostly more negative than the measured ones.", "threshold_shift_of_all_cells_V": {"mean": -0.831, "standard_error": 0.078, "cells": 123, "mean_from_the_stack_with_no_layer": -0.569}, "r2SCAN": {"vacuum_step_hafnia_less_silica_eV": 1.038, "slab_gap_eV": 2.457, "highest_filled_state_shares": {"O": 0.49, "Si": 0.0, "Hf": 0.03, "Ag": 0.47, "Mg": 0.0}, "lowest_empty_state_shares": {"O": 0.47, "Si": 0.07, "Hf": 0.05, "Ag": 0.37, "Mg": 0.04}, "threshold_shift_V": -2.899, "largest_force_left_eV_per_angstrom": 1.176, "dopants": {"Ag": {"effective_coordination_number": 2.61, "oxygen_bond_angstrom": 2.243, "share_of_its_oxygens_on_Si": 0.38, "share_of_its_oxygens_on_Hf": 0.69}, "Mg": {"effective_coordination_number": 3.54, "oxygen_bond_angstrom": 1.981, "share_of_its_oxygens_on_Si": 0.29, "share_of_its_oxygens_on_Hf": 0.71}}, "Si_O_Si_bridges": 46, "oxygens_on_one_Si": 4, "O_O_bonds": 0}, "structure_from_the_learned_potentials": {"cell_angstrom": [10.5, 10.5, 28.0], "elements": "O O O O Si O Si O O O O O Si O O Si Si Si O Si Si O O O Si O Si O O Si O O O Si O O O O O Si Si O O Si O O O O O Si Si O O O O O O Si Si O Si O O O Si Si O O Si O O Si O Hf Hf O O O O O O O O O O O O Hf O O Hf Hf O O O Hf Hf O O Hf O Hf Hf O Hf Hf Hf Hf O O Hf O Hf O O O O O O O O O O Hf O O O O Hf Hf Hf Hf O O O O Hf O Hf O O Hf O O O Ag Mg Ag O Ag O O Ag O Ag Ag Mg", "tags": "0100111100100001010001101111000100100000111011001000101111110001101011012121122222111221122212221112111211211122221211112111212221121222222121111111111111111", "positions_angstrom": [[7.958, 3.794, 7.415], [6.128, 8.55, 9.822], [5.118, 6.359, 5.115], [9.864, 5.05, 5.864], [2.857, 9.816, 9.265], [0.715, 2.853, 9.505], [3.291, 4.602, 10.892], [6.404, 10.196, 11.844], [9.252, 0.925, 7.566], [0.346, 1.408, 5.433], [4.757, 3.973, 11.436], [6.62, 9.999, 7.429], [1.799, 3.466, 8.377], [5.679, 4.941, 7.204], [5.818, 0.955, 5.256], [0.14, 7.784, 11.794], [1.825, 1.175, 6.111], [6.036, 8.638, 11.461], [1.164, 7.209, 6.322], [4.845, 2.131, 5.807], [5.746, 4.946, 5.571], [6.439, 3.661, 9.481], [6.859, 2.371, 11.779], [1.703, 10.051, 6.116], [0.922, 1.366, 10.125], [2.746, 9.018, 10.62], [8.045, 6.412, 11.527], [7.308, 4.956, 11.672], [5.318, 7.782, 7.444], [0.31, 5.913, 6.896], [3.46, 8.271, 5.77], [2.253, 4.368, 12.113], [8.858, 8.914, 8.595], [5.643, 9.071, 8.378], [2.816, 7.143, 14.728], [2.117, 8.838, 8.195], [7.311, 4.863, 5.106], [4.976, 3.59, 5.055], [1.847, 2.175, 7.399], [2.095, 8.552, 6.597], [9.4, 7.486, 9.16], [10.212, 9.308, 12.154], [7.927, 0.631, 9.923], [9.296, 1.217, 5.937], [9.525, 6.632, 12.227], [3.042, 3.867, 9.366], [4.357, 10.012, 8.696], [9.771, 6.56, 7.921], [8.241, 6.661, 9.934], [6.4, 3.652, 7.888], [5.002, 7.804, 5.844], [8.697, 2.614, 5.361], [0.146, 7.69, 10.166], [8.28, 0.032, 5.387], [10.449, 0.181, 9.624], [8.712, 0.885, 12.568], [4.633, 8.185, 12.116], [9.047, 0.013, 8.88], [7.493, 0.852, 11.474], [10.398, 8.161, 14.773], [6.719, 10.214, 5.792], [3.318, 1.574, 5.533], [5.481, 2.404, 7.317], [3.439, 6.165, 10.666], [10.302, 0.344, 12.722], [8.514, 4.124, 5.918], [2.369, 0.814, 9.625], [6.064, 8.851, 5.167], [6.307, 3.794, 11.083], [7.116, 7.615, 12.077], [1.253, 4.799, 7.628], [3.029, 8.494, 12.088], [6.263, 2.392, 21.122], [4.033, 9.241, 18.719], [7.728, 2.39, 22.514], [7.988, 8.266, 17.717], [10.084, 4.035, 19.292], [1.01, 5.892, 21.125], [1.01, 9.397, 21.121], [1.013, 2.395, 21.131], [8.986, 9.405, 20.924], [3.774, 7.646, 22.88], [5.003, 0.672, 19.328], [2.121, 2.353, 17.532], [2.053, 5.252, 18.501], [6.58, 4.138, 22.944], [3.737, 9.406, 20.925], [6.403, 0.532, 16.672], [2.836, 9.629, 13.23], [3.772, 4.144, 22.891], [5.15, 7.64, 21.415], [7.732, 5.889, 22.513], [10.19, 9.667, 17.115], [1.335, 7.645, 22.934], [8.988, 2.393, 20.932], [5.144, 0.642, 21.414], [1.716, 8.804, 14.805], [5.059, 2.231, 17.213], [5.984, 1.64, 14.911], [10.394, 0.645, 21.416], [10.251, 0.893, 19.112], [5.003, 3.7, 15.84], [9.097, 9.397, 18.749], [6.585, 7.64, 22.94], [3.904, 5.995, 18.662], [3.791, 2.218, 18.811], [7.732, 9.394, 22.51], [1.279, 0.533, 17.531], [7.784, 0.702, 18.24], [7.95, 6.654, 15.36], [2.482, 5.892, 22.51], [6.26, 9.392, 21.125], [2.481, 2.394, 22.519], [9.02, 4.144, 22.888], [4.605, 4.055, 19.298], [1.328, 0.642, 22.943], [2.321, 10.095, 16.149], [5.092, 7.594, 19.352], [2.548, 0.2, 18.914], [8.31, 3.372, 17.224], [9.019, 0.642, 22.889], [5.121, 9.612, 17.034], [2.902, 7.753, 18.097], [8.711, 8.409, 15.838], [6.577, 0.642, 22.94], [0.483, 0.422, 14.153], [3.77, 0.645, 22.887], [1.332, 4.146, 22.945], [10.397, 7.645, 21.412], [8.863, 2.38, 18.823], [0.22, 5.821, 18.607], [10.396, 4.142, 21.42], [6.666, 4.174, 14.931], [8.987, 5.895, 20.928], [9.024, 7.646, 22.881], [3.74, 5.89, 20.928], [2.481, 9.397, 22.509], [3.737, 2.397, 20.933], [5.144, 4.139, 21.419], [7.58, 9.973, 15.459], [6.261, 5.888, 21.128], [8.512, 4.794, 15.726], [10.289, 7.71, 19.284], [4.704, 5.361, 16.894], [10.159, 5.562, 16.753], [4.443, 0.382, 14.092], [7.457, 2.609, 13.948], [0.342, 3.893, 13.015], [3.32, 3.84, 14.769], [1.536, 4.226, 16.298], [9.153, 3.666, 14.226], [0.67, 1.355, 11.728], [4.229, 6.32, 8.746], [1.664, 7.521, 12.377], [2.012, 2.042, 14.444], [4.647, 7.617, 16.0], [2.717, 5.454, 13.775]]}, "structure_after_r2SCAN": {"cell_angstrom": [10.5, 10.5, 28.0], "elements": "O O O O Si O Si O O O O O Si O O Si Si Si O Si Si O O O Si O Si O O Si O O O Si O O O O O Si Si O O Si O O O O O Si Si O O O O O O Si Si O Si O O O Si Si O O Si O O Si O Hf Hf O O O O O O O O O O O O Hf O O Hf Hf O O O Hf Hf O O Hf O Hf Hf O Hf Hf Hf Hf O O Hf O Hf O O O O O O O O O O Hf O O O O Hf Hf Hf Hf O O O O Hf O Hf O O Hf O O O Ag Mg Ag O Ag O O Ag O Ag Ag Mg", "tags": "0100111100100001010001101111000100100000111011001000101111110001101011012121122222111221122212221112111211211122221211112111212221121222222121111111111111111", "positions_angstrom": [[7.958, 3.794, 7.415], [6.19, 8.489, 9.761], [5.118, 6.359, 5.115], [9.864, 5.05, 5.864], [2.874, 9.758, 9.322], [0.774, 2.824, 9.543], [3.31, 4.525, 10.754], [6.336, 10.12, 11.748], [9.252, 0.925, 7.566], [0.346, 1.408, 5.433], [4.795, 4.068, 11.412], [6.62, 9.999, 7.429], [1.799, 3.466, 8.377], [5.679, 4.941, 7.204], [5.818, 0.955, 5.256], [0.15, 7.664, 11.848], [1.825, 1.175, 6.111], [6.081, 8.536, 11.408], [1.164, 7.209, 6.322], [4.845, 2.131, 5.807], [5.746, 4.946, 5.571], [6.428, 3.658, 9.47], [6.804, 2.274, 11.663], [1.703, 10.051, 6.116], [0.937, 1.32, 10.172], [2.842, 8.966, 10.676], [8.081, 6.336, 11.508], [7.339, 4.894, 11.654], [5.318, 7.782, 7.444], [0.31, 5.913, 6.896], [3.46, 8.271, 5.77], [2.325, 4.075, 11.933], [8.858, 8.914, 8.595], [5.643, 9.071, 8.378], [3.305, 6.337, 14.34], [2.117, 8.838, 8.195], [7.311, 4.863, 5.106], [4.976, 3.59, 5.055], [1.847, 2.175, 7.399], [2.095, 8.552, 6.597], [9.381, 7.474, 9.176], [10.202, 9.173, 12.279], [7.891, 0.595, 9.85], [9.296, 1.217, 5.937], [9.547, 6.485, 12.195], [3.134, 3.818, 9.237], [4.357, 10.012, 8.696], [9.771, 6.56, 7.921], [8.233, 6.591, 9.901], [6.4, 3.652, 7.888], [5.002, 7.804, 5.844], [8.697, 2.614, 5.361], [0.09, 7.713, 10.197], [8.28, 0.032, 5.387], [10.441, 0.182, 9.619], [8.647, 0.746, 12.464], [4.718, 7.918, 11.948], [9.051, -0.001, 8.873], [7.414, 0.776, 11.387], [10.794, 7.549, 14.641], [6.719, 10.214, 5.792], [3.318, 1.574, 5.533], [5.481, 2.404, 7.317], [3.29, 6.111, 10.553], [10.247, 0.223, 12.759], [8.514, 4.124, 5.918], [2.379, 0.755, 9.68], [6.064, 8.851, 5.167], [6.343, 3.748, 11.082], [7.229, 7.605, 12.034], [1.253, 4.799, 7.628], [3.089, 8.117, 12.014], [6.142, 1.737, 20.761], [3.97, 8.664, 18.222], [7.606, 1.735, 22.154], [8.021, 7.717, 17.262], [10.04, 3.371, 18.935], [0.888, 5.238, 20.764], [0.889, 8.742, 20.761], [0.891, 1.74, 20.77], [8.864, 8.75, 20.563], [3.653, 6.991, 22.52], [4.927, -0.042, 18.965], [2.137, 1.81, 17.217], [1.985, 4.825, 18.07], [6.459, 3.483, 22.583], [3.616, 8.752, 20.564], [6.5, -0.142, 16.366], [2.948, 9.016, 13.362], [3.651, 3.489, 22.53], [5.029, 6.986, 21.054], [7.611, 5.234, 22.152], [10.255, 9.037, 16.818], [1.214, 6.99, 22.573], [8.867, 1.738, 20.571], [5.023, -0.012, 21.053], [2.181, 7.812, 14.975], [5.146, 1.512, 16.973], [6.175, 1.109, 14.711], [10.273, -0.01, 21.056], [10.207, 0.297, 18.74], [5.211, 2.957, 15.592], [9.081, 8.796, 18.412], [6.464, 6.985, 22.579], [3.891, 5.322, 18.23], [3.769, 1.557, 18.47], [7.611, 8.739, 22.15], [1.264, -0.022, 17.142], [7.77, 0.052, 17.961], [8.024, 6.246, 14.88], [2.361, 5.238, 22.15], [6.138, 8.737, 20.764], [2.36, 1.739, 22.158], [8.899, 3.489, 22.527], [4.509, 3.428, 18.927], [1.207, -0.013, 22.582], [2.465, 9.555, 15.912], [4.889, 6.974, 18.932], [2.47, -0.418, 18.562], [8.258, 2.758, 16.842], [8.898, -0.013, 22.528], [5.201, 8.937, 16.626], [2.944, 7.193, 17.302], [8.964, 7.924, 15.473], [6.456, -0.012, 22.579], [0.158, 0.483, 14.243], [3.649, -0.01, 22.526], [1.21, 3.491, 22.585], [10.276, 6.99, 21.051], [8.796, 1.764, 18.475], [0.128, 5.218, 18.38], [10.275, 3.487, 21.059], [6.752, 3.669, 14.599], [8.866, 5.24, 20.567], [8.903, 6.991, 22.52], [3.618, 5.235, 20.567], [2.36, 8.742, 22.148], [3.616, 1.742, 20.572], [5.023, 3.484, 21.058], [7.822, 9.475, 15.093], [6.14, 5.233, 20.768], [8.498, 4.373, 15.44], [10.211, 7.097, 18.948], [4.819, 4.677, 16.568], [10.05, 5.118, 16.533], [4.463, -0.112, 14.069], [7.768, 2.019, 13.942], [0.518, 3.73, 12.98], [3.65, 2.955, 14.434], [1.361, 3.611, 16.046], [9.292, 3.302, 14.026], [0.67, 1.198, 11.763], [4.32, 6.394, 8.808], [1.668, 7.273, 12.178], [2.051, 1.55, 14.322], [5.474, 6.76, 15.6], [3.3, 4.624, 13.568]]}, "run_times": ["melt and quench of 2 cells with the learned potential PET-MAD, 64 runs (157 atoms): 2,581 to 6,597 s each on 4 vCPUs (AMD EPYC, Intel Xeon).", "r²SCAN relaxation, 125 runs (157 atoms): 120 to 1,118 s each on 16 vCPUs (AMD EPYC, Intel Xeon).", "HSE06 single point, 4 runs (157 atoms): 373 to 488 s each on 16 vCPUs (AMD EPYC)."]}